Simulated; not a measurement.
{"film": "densified amorphous SiO₂", "guest": "Co", "charge": "+1", "method": "Plane-wave PAW DFT in our DFT code, at Γ, in fixed periodic cells with one added atom of the guest. Many starts were proposed by a learned potential, and r²SCAN found every structure here, with a cutoff of 330 eV, coarse grids and a held total spin. Energies are single points at those structures, with a free spin and the program's search for lower electronic states, in r²SCAN, r²SCAN+rVV10 and PBEsol at 570 eV, and in HSE06 and DD-PBE0 at 510 eV. (The cutoffs are smooth, and the program's warnings quote their upper ends, 10% higher.) Another method may prefer another site, spin or path than r²SCAN's. DD-PBE0 is PBE0 with 1/ε∞ of exact exchange, here 0.43. A full shell with a wide gap was tested for a magnetic state only in r²SCAN. There is no spin–orbit coupling, and no thermal or zero-point term. A cell's highest filled and lowest empty Kohn–Sham levels are given where they lie at the guest, shifted for its images, which can put them outside the gap.", "cells": "The film is modelled by 5 periodic cells, with no surface, which were chosen from 12 for a low energy and a wide gap. Each was built from chosen groups, with no dangling bond, by Wooten, Winer and Weaire's bond switching on our own rough springs, at a chosen 2.7 g/cm³, so its chemistry is assumed, and a deposited film has more defects. The learned potential PET-MAD-S 1.6 then relaxed each, with or without a brief anneal, and kept whichever of 40 or more local disturbances lowered it, and r²SCAN+rVV10 relaxed it to zero stress. This record uses 2 of them.", "check_against_measurements": "This film and charge haven't been checked. In the method's main check, which it missed, singly charged ions' barriers in SiO₂ and As₂Se₃ were about a quarter too low. Six looser comparisons were from 56% too low to 31% too high, and four disputed or doubtful measurements were missed by factors of 2 to 9.", "known_errors": "Cells' barriers scatter by a median 21% of their mean. A missed chain leaves a barrier too high, and a missed site too low. Searched twice as hard from another seed, 11 barriers under 2.8 eV moved by a mean of 7% (37% at worst). Higher ones are usually too high: 11 moved by a mean of 12% (39% at worst), mostly downwards. The RPA, at r²SCAN's structures, differed from 113 full shells' barriers by a mean of 4%, and VASP's r²SCAN from 14 barriers by 1%. In cells four times as large, 9 barriers at charge +1 moved by a mean of 1.4%, and 3 other saddles weren't found again. Real films have rarer and deeper traps, and other defects, than a few small cells do.", "film_alone": {"atoms_in_a_cell": {"Si": 40, "O": 80}, "density_g_per_cm3": 2.57, "r²SCAN_permittivity_at_Γ_as_a_median_of_three_cells": {"static": 4.32, "optical": 2.33}, "gap_at_Γ_eV": {"r²SCAN": 6.37, "r²SCAN+rVV10": 6.26, "PBEsol": 5.62, "HSE06": 7.54, "DD-PBE0": 10.23}}, "definitions": "A cell's barrier is the highest top on the lowest chain of hops found that takes the guest from its lowest site to a site at least 10 Å away, and counts from the lowest site. The search, in r²SCAN, pulled the guest from the low sites in many directions, ran elastic bands between some of them, converged the saddles that mattered, and relaxed to both sides of each. The other methods were run only at the first site and r²SCAN's one or two highest tops, so they can miss their own highest. It's that atom's own barrier, with no field and no other defect. The charge is the whole cell's, and the barrier has no correction for its images. The film's strain energy is that of its atoms as they stand, with the guest taken away, over the untouched film. Its lasting change compares the last site with the first, each emptied and relaxed. Two of the film's atoms count as bonded up to 0.33 Å over their covalent radii's sum, unless both are Si, Ge, B or P and they share two or more N, O or C neighbours. A bond is listed as broken or made only if their distance also changes by over 0.5 Å, and a metal's contacts with metals, Si or Ge aren't listed.", "this_charge's_mean_energy_over_the_stablest_at_mid-gap_eV": {"r²SCAN": 0.0, "HSE06": 0.0}, "mean_barrier_eV": {"r²SCAN": 0.7, "r²SCAN+rVV10": 0.72, "PBEsol": 0.68, "HSE06": 0.66, "DD-PBE0": 0.68}, "methods_spread_percent_of_r²SCAN's": 9, "methods_agree_on_the_cells'_order": true, "rates": {"about": "log₁₀ of the rate a second of such a move, from each method's mean barrier, with an assumed prefactor of 10¹³ a second, no field, and the film and the charge unchanged. An error of 0.2 eV is 1.5 powers of ten at 400 °C.", "100 °C": {"r²SCAN": 3.5, "r²SCAN+rVV10": 3.3, "PBEsol": 3.8, "HSE06": 4.1, "DD-PBE0": 3.8, "r²SCAN's_slowest_and_fastest_cells": [2.9, 4.3]}, "400 °C": {"r²SCAN": 7.8, "r²SCAN+rVV10": 7.6, "PBEsol": 7.9, "HSE06": 8.1, "DD-PBE0": 7.9, "r²SCAN's_slowest_and_fastest_cells": [7.4, 8.2]}}, "by_cell": {"cell 1": {"search": "356 pulls and 23 bands met 67 sites and 23 converged saddles, in 6,555 force calls, of which the last 3,811 gained little or nothing.", "barrier_eV": {"r²SCAN": 0.64, "r²SCAN+rVV10": 0.67, "PBEsol": 0.63, "HSE06": 0.58, "DD-PBE0": 0.63}, "r²SCAN": {"lowest_site": {"film's_bonds_changed": "none", "neighbours_Å": "O 2.14, O 2.20, O 2.23, O 2.33", "guest's_Bader_charge_e": 0.83, "cell's_moment_μB": 2.0, "guest's_Hirshfeld_moment_μB": 1.91, "highest_filled_level": {"over_the_film's_valence_edge_eV": 3.41, "share_on_the_guest": 0.91}, "film's_strain_energy_eV": 0.49, "atoms_within_3.6_Å_of_the_guest_xyz": "O -0.94 -0.24 -1.91; O 1.57 1.05 1.13; O -0.37 -2.20 -0.04; O -2.05 0.52 0.97; O -0.95 2.51 -0.13; O 2.68 -0.48 -0.61; O 1.07 1.39 -2.35; Si 2.78 -0.09 0.97; Si -1.66 2.09 1.26; Si -0.04 0.51 -3.10; O -0.51 2.04 2.42; Si -1.08 -2.77 1.36; Si 1.11 2.13 2.33; Si -2.57 -0.64 -2.06; O 1.39 -2.33 -1.97; Si 0.08 -3.05 -1.40; O 2.51 -1.37 1.90; Si -3.07 -0.54 1.71; O -2.51 -2.04 1.53"}, "highest_top": {"distance_from_the_lowest_site_Å": 7.3, "film's_bonds_changed_since_then": "none", "neighbours_Å": "O 2.09, O 2.11, O 2.45", "guest's_Bader_charge_e": 0.82, "cell's_moment_μB": 2.0, "guest's_Hirshfeld_moment_μB": 1.92, "highest_filled_level": {"over_the_film's_valence_edge_eV": 2.85, "share_on_the_guest": 0.92}, "film's_strain_energy_eV": 0.46, "atoms_within_3.6_Å_of_the_guest_xyz": "O -1.16 0.83 -1.53; O -0.13 -2.10 -0.14; O 2.03 -1.20 0.65; O 1.29 0.99 1.97; O -1.72 2.07 0.75; Si 2.54 0.26 1.21; Si -2.34 1.56 -0.66; Si 1.13 -2.53 0.86; Si -1.28 -0.34 -2.71; O -1.02 0.29 2.85; O 2.87 1.17 -0.07; O 0.26 -0.66 -3.08; O -1.86 -1.67 -1.99; Si -0.93 -2.86 -1.40; Si 0.42 0.82 3.35; O -3.43 0.41 -0.37"}, "hops": [{"top_eV": 0.61, "neighbours_at_the_top_Å": "O 2.11, O 2.24, O 2.32, O 2.50", "next_site_eV": 0.27, "neighbours_there_Å": "O 2.01, O 2.09, O 2.21", "guest_moves_Å": 6.3, "film's_largest_move_Å": 0.3, "lesser_sites_passed": 5}, {"top_eV": 0.46, "neighbours_at_the_top_Å": "O 2.03, O 2.05", "next_site_eV": 0.34, "neighbours_there_Å": "O 2.15, O 2.21, O 2.23, O 2.24", "guest_moves_Å": 1.1, "film's_largest_move_Å": 0.2}, {"top_eV": 0.64, "neighbours_at_the_top_Å": "O 2.09, O 2.11, O 2.45", "next_site_eV": 0.43, "neighbours_there_Å": "O 2.11, O 2.12, O 2.15, O 2.29, O 2.45", "guest_moves_Å": 2.4, "film's_largest_move_Å": 0.4, "lesser_sites_passed": 2}, {"top_eV": 0.6, "neighbours_at_the_top_Å": "O 2.07, O 2.08, O 2.20", "next_site_eV": 0.24, "neighbours_there_Å": "O 2.08, O 2.10, O 2.21, O 2.30, O 2.41", "guest_moves_Å": 2.7, "film's_largest_move_Å": 0.3, "lesser_sites_passed": 2}, {"top_eV": 0.52, "neighbours_at_the_top_Å": "O 2.24, O 2.25, O 2.33, O 2.43", "next_site_eV": 0.24, "neighbours_there_Å": "O 2.18, O 2.24, O 2.33, O 2.47", "guest_moves_Å": 5.7, "film's_largest_move_Å": 0.2, "lesser_sites_passed": 4}, {"top_eV": 0.39, "neighbours_at_the_top_Å": "O 2.11, O 2.20, O 2.27", "next_site_eV": 0.32, "neighbours_there_Å": "O 2.03, O 2.17, O 2.24, O 2.25", "guest_moves_Å": 1.2, "film's_largest_move_Å": 0.2}], "film's_bonds_changed_at_the_end": "none", "lasting_change_in_the_film_eV": 0.0}}, "cell 2": {"search": "355 pulls and 31 bands met 63 sites and 17 converged saddles, in 7,241 force calls, of which the last 4,043 gained little or nothing.", "barrier_eV": {"r²SCAN": 0.75, "r²SCAN+rVV10": 0.77, "PBEsol": 0.74, "HSE06": 0.75, "DD-PBE0": 0.73}, "r²SCAN": {"lowest_site": {"film's_bonds_changed": "none", "neighbours_Å": "O 2.20, O 2.24, O 2.36, O 2.37, O 2.46", "guest's_Bader_charge_e": 0.83, "cell's_moment_μB": 2.0, "guest's_Hirshfeld_moment_μB": 1.92, "highest_filled_level": {"over_the_film's_valence_edge_eV": 3.3, "share_on_the_guest": 0.94}, "film's_strain_energy_eV": 0.52, "atoms_within_3.6_Å_of_the_guest_xyz": "O -2.03 0.05 -0.85; O -0.12 0.07 2.24; O -1.39 -1.79 0.67; O 0.57 2.15 -0.83; O 0.70 0.06 -2.35; O 2.20 -0.44 1.25; Si 1.47 0.22 2.53; Si -2.69 -1.31 -0.20; Si 1.22 1.63 -2.25; O -2.36 1.34 2.05; Si -2.76 1.34 -1.56; Si 0.34 -1.31 -3.21; Si -1.36 0.67 3.14; O -0.74 3.20 1.22; Si 0.38 3.51 0.09; O 3.32 -0.71 -1.03"}, "highest_top": {"distance_from_the_lowest_site_Å": 8.8, "film's_bonds_changed_since_then": "none", "neighbours_Å": "O 2.04, O 2.07", "guest's_Bader_charge_e": 0.82, "cell's_moment_μB": 2.0, "guest's_Hirshfeld_moment_μB": 1.93, "highest_filled_level": {"over_the_film's_valence_edge_eV": 2.58, "share_on_the_guest": 0.93}, "lowest_empty_level": {"over_the_film's_valence_edge_eV": 4.44, "share_on_the_guest": 0.43}, "film's_strain_energy_eV": 0.51, "atoms_within_3.6_Å_of_the_guest_xyz": "O 0.02 -0.80 -1.88; O -0.04 -1.24 1.65; O 2.10 1.57 0.04; Si 1.46 -0.86 2.32; O 2.61 -0.67 1.19; O -2.60 -1.40 0.91; Si -1.45 -2.14 1.77; Si -0.73 0.15 -3.05; Si 0.21 -2.45 -2.01; O -2.02 0.84 -2.38; O 1.23 0.60 2.96; O 0.72 -3.14 -0.61; O -2.41 2.27 -0.27; Si 3.35 0.66 0.58; Si 1.62 3.14 -0.24"}, "hops": [{"top_eV": 0.68, "neighbours_at_the_top_Å": "O 2.00, O 2.03, O 2.13, O 2.19", "next_site_eV": 0.55, "neighbours_there_Å": "O 2.00, O 2.07, O 2.26, O 2.28, O 2.33", "guest_moves_Å": 3.2, "film's_largest_move_Å": 0.4, "lesser_sites_passed": 1}, {"top_eV": 0.67, "neighbours_at_the_top_Å": "O 2.05, O 2.05, O 2.25, O 2.26", "next_site_eV": 0.11, "neighbours_there_Å": "O 2.04, O 2.12, O 2.19, O 2.41", "guest_moves_Å": 2.5, "film's_largest_move_Å": 0.3, "lesser_sites_passed": 1}, {"top_eV": 0.74, "neighbours_at_the_top_Å": "O 2.02, O 2.02, O 2.12, O 2.25", "next_site_eV": 0.28, "neighbours_there_Å": "O 2.04, O 2.13, O 2.14", "guest_moves_Å": 3.4, "film's_largest_move_Å": 0.2, "lesser_sites_passed": 1}, {"top_eV": 0.56, "neighbours_at_the_top_Å": "O 2.14, O 2.28, O 2.45", "next_site_eV": 0.22, "neighbours_there_Å": "O 1.99, O 2.13, O 2.13, O 2.35", "guest_moves_Å": 2.9, "film's_largest_move_Å": 0.2, "lesser_sites_passed": 1}, {"top_eV": 0.75, "neighbours_at_the_top_Å": "O 2.04, O 2.07", "next_site_eV": 0.25, "neighbours_there_Å": "O 2.15, O 2.29, O 2.29, O 2.31, O 2.32", "guest_moves_Å": 4.8, "film's_largest_move_Å": 0.4, "lesser_sites_passed": 2}, {"top_eV": 0.74, "neighbours_at_the_top_Å": "O 2.03, O 2.05", "next_site_eV": 0.54, "neighbours_there_Å": "O 1.99, O 2.16, O 2.17", "guest_moves_Å": 2.7, "film's_largest_move_Å": 0.3, "lesser_sites_passed": 1}], "film's_bonds_changed_at_the_end": "none", "lasting_change_in_the_film_eV": 0.0}}}, "run_times": ["further relaxations at one charge, in r²SCAN at the searches' cutoff, in our DFT code, 2 runs (121 atoms): 116 to 129 s each on one H100.", "a stretch of the search for hops, in r²SCAN at the searches' cutoff, in our DFT code, 2 runs (121 atoms): 2,897 to 2,939 s each on one H100.", "single points in r²SCAN, with the search for lower states, in our DFT code, 6 runs (120 to 121 atoms): 140 to 1,017 s each on 8 vCPUs (AMD EPYC 9755).", "single points in r²SCAN, then r²SCAN+rVV10, then PBEsol, with the search for lower states, in our DFT code, 6 runs (121 atoms): 205 to 483 s each on 8 vCPUs (AMD EPYC 9755).", "single points in HSE06, then DD-PBE0, with the search for lower states, in our DFT code, 6 runs (121 atoms): 27 to 55 s each on one H100.", "relaxations of the film with the guest taken out, in r²SCAN at the searches' cutoff, in our DFT code, 2 runs (120 atoms): 102 to 124 s each on 4 vCPUs (AMD EPYC 9755).", "bands that could complete a lower chain, in r²SCAN at the searches' cutoff, in our DFT code (121 atoms): 103 s on one H100."]}